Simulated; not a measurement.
{"series": "Ions by the loss of all but NH from the imines X=NH, in the gas", "what_changes": "the group X", "about": "These values are gathered from the members' own records, and the series may have further members that aren't given here. A pair of members is compared in the methods that have both. The methods disagree on it if two put it in opposite orders, each by more than any stated margin, and it's otherwise too close to tell if one is within that margin. Signs are counted likewise. A percentage is null where the mean size is within the margin. Agreement between methods doesn't show that they're right.", "quantities": [{"quantity": "the threshold at 0 K of dissociative ionisation, in eV", "methods_and_checks": ["A threshold is the least energy that an electron has to bring for the parts at rest, with no barrier or resonance calculated, and a negative one means that the step gives out energy. Single points in PySCF, in a triple-zeta basis with diffuse functions (quadruple zeta for CCSD(T)), on ωB97X-D3(BJ) structures, with a shared spin–orbit shift and, unless the value is vertical, zero-point energy. A member may never have been made. Each ion has the lowest form that any start reached. Other isomers weren't searched for, and may lie lower. The check that follows covers only the members that are marked as within it. On 16 measured thresholds of dissociative ionisation (of halomethanes, three hydrides and three carbonyls), ωB97M-V is off by a mean of 0.25 eV (2.1%), which passes the limit of 3% that was set beforehand, as do its trends."], "members": [{"member": "e⁻ + N2H2 → NH⁺ + NH + 2 e⁻", "note": "It's within the check. The methods disagree on the spin of NH⁺: the quartet is lower in PBE0-D3(BJ) and r²SCAN-D4, by up to 0.21 eV. The relaxed NH⁺ is taken as the doublet in every method. In the reference determinant of CCSD(T), NH⁺ is a mixture of spins (⟨S²⟩ is 1.07, against 0.75 for a pure doublet), which makes CCSD(T) less sure.", "ωB97M-V": 18.68, "PBE0-D3(BJ)": 18.77, "r²SCAN-D4": 18.54, "B2GP-PLYP-D3(BJ)": 18.56, "CCSD(T)": 18.66}, {"member": "e⁻ + HNO → NH⁺ + O + 2 e⁻", "note": "The methods disagree on the spin of NH⁺: the quartet is lower in PBE0-D3(BJ) and r²SCAN-D4, by up to 0.21 eV. The relaxed NH⁺ is taken as the doublet in every method. In the reference determinant of CCSD(T), NH⁺ is a mixture of spins (⟨S²⟩ is 1.07, against 0.75 for a pure doublet), which makes CCSD(T) less sure.", "ωB97M-V": 18.54, "PBE0-D3(BJ)": 18.62, "r²SCAN-D4": 18.55, "B2GP-PLYP-D3(BJ)": 18.38, "CCSD(T)": 18.51}, {"member": "e⁻ + HNSi → NH⁺ + Si + 2 e⁻", "note": "The methods disagree on the spin of NH⁺: the quartet is lower in PBE0-D3(BJ) and r²SCAN-D4, by up to 0.21 eV. The relaxed NH⁺ is taken as the doublet in every method. In the reference determinant of CCSD(T), NH⁺ is a mixture of spins (⟨S²⟩ is 1.07, against 0.75 for a pure doublet), which makes CCSD(T) less sure.", "ωB97M-V": 20.04, "PBE0-D3(BJ)": 19.95, "r²SCAN-D4": 19.94, "B2GP-PLYP-D3(BJ)": 19.98, "CCSD(T)": 19.98}], "agreement": {"margin": 0.05, "all methods": {"on_each_member's_sign": {"agree": 3, "disagree": 0}, "on_each_pair's_order": {"agree": 2, "disagree": 0, "too_close_to_tell": 1}}, "PBE0-D3(BJ) against ωB97M-V": {"on_each_member's_sign": {"agree": 3, "disagree": 0}, "on_each_pair's_order": {"agree": 3, "disagree": 0}, "mean_difference": 0.0267, "mean_absolute_difference_as_percent_of_the_mean_size": 0.5, "mean_absolute_difference_in_changes_between_members_as_percent_of_their_mean_size": 12.0}, "r²SCAN-D4 against ωB97M-V": {"on_each_member's_sign": {"agree": 3, "disagree": 0}, "on_each_pair's_order": {"agree": 2, "disagree": 0, "too_close_to_tell": 1}, "mean_difference": -0.0767, "mean_absolute_difference_as_percent_of_the_mean_size": 0.4, "mean_absolute_difference_in_changes_between_members_as_percent_of_their_mean_size": 10.0}, "B2GP-PLYP-D3(BJ) against ωB97M-V": {"on_each_member's_sign": {"agree": 3, "disagree": 0}, "on_each_pair's_order": {"agree": 3, "disagree": 0}, "mean_difference": -0.113, "mean_absolute_difference_as_percent_of_the_mean_size": 0.6, "mean_absolute_difference_in_changes_between_members_as_percent_of_their_mean_size": 6.7}, "CCSD(T) against ωB97M-V": {"on_each_member's_sign": {"agree": 3, "disagree": 0}, "on_each_pair's_order": {"agree": 3, "disagree": 0}, "mean_difference": -0.0367, "mean_absolute_difference_as_percent_of_the_mean_size": 0.2, "mean_absolute_difference_in_changes_between_members_as_percent_of_their_mean_size": 2.7}}}, {"quantity": "the threshold at 0 K of dissociative attachment, with the electron on what remains, in eV", "methods_and_checks": ["A threshold is the least energy that an electron has to bring for the parts at rest, with no barrier or resonance calculated, and a negative one means that the step gives out energy. Single points in PySCF, in a triple-zeta basis with diffuse functions (quadruple zeta for CCSD(T)), on ωB97X-D3(BJ) structures, with a shared spin–orbit shift and, unless the value is vertical, zero-point energy. A member may never have been made. Each ion has the lowest form that any start reached. Other isomers weren't searched for, and may lie lower. Thresholds of attachment aren't checked against measurements."], "members": [{"member": "e⁻ + N2H2 → NH⁻ + NH", "ωB97M-V": 4.93, "PBE0-D3(BJ)": 4.84, "r²SCAN-D4": 4.61, "B2GP-PLYP-D3(BJ)": 4.8, "CCSD(T)": 4.86}, {"member": "e⁻ + HNO → NH⁻ + O", "ωB97M-V": 4.78, "PBE0-D3(BJ)": 4.69, "r²SCAN-D4": 4.62, "B2GP-PLYP-D3(BJ)": 4.62, "CCSD(T)": 4.72}, {"member": "e⁻ + HNSi → NH⁻ + Si", "ωB97M-V": 6.29, "PBE0-D3(BJ)": 6.02, "r²SCAN-D4": 6.01, "B2GP-PLYP-D3(BJ)": 6.22, "CCSD(T)": 6.18}], "agreement": {"margin": 0.05, "all methods": {"on_each_member's_sign": {"agree": 3, "disagree": 0}, "on_each_pair's_order": {"agree": 2, "disagree": 0, "too_close_to_tell": 1}}, "PBE0-D3(BJ) against ωB97M-V": {"on_each_member's_sign": {"agree": 3, "disagree": 0}, "on_each_pair's_order": {"agree": 3, "disagree": 0}, "mean_difference": -0.15, "mean_absolute_difference_as_percent_of_the_mean_size": 2.8, "mean_absolute_difference_in_changes_between_members_as_percent_of_their_mean_size": 11.9}, "r²SCAN-D4 against ωB97M-V": {"on_each_member's_sign": {"agree": 3, "disagree": 0}, "on_each_pair's_order": {"agree": 2, "disagree": 0, "too_close_to_tell": 1}, "mean_difference": -0.253, "mean_absolute_difference_as_percent_of_the_mean_size": 4.7, "mean_absolute_difference_in_changes_between_members_as_percent_of_their_mean_size": 10.6}, "B2GP-PLYP-D3(BJ) against ωB97M-V": {"on_each_member's_sign": {"agree": 3, "disagree": 0}, "on_each_pair's_order": {"agree": 3, "disagree": 0}, "mean_difference": -0.12, "mean_absolute_difference_as_percent_of_the_mean_size": 2.3, "mean_absolute_difference_in_changes_between_members_as_percent_of_their_mean_size": 6.0}, "CCSD(T) against ωB97M-V": {"on_each_member's_sign": {"agree": 3, "disagree": 0}, "on_each_pair's_order": {"agree": 3, "disagree": 0}, "mean_difference": -0.08, "mean_absolute_difference_as_percent_of_the_mean_size": 1.5, "mean_absolute_difference_in_changes_between_members_as_percent_of_their_mean_size": 3.3}}}, {"quantity": "the threshold at 0 K of dissociative attachment, with the electron on what is lost, in eV", "methods_and_checks": ["A threshold is the least energy that an electron has to bring for the parts at rest, with no barrier or resonance calculated, and a negative one means that the step gives out energy. Single points in PySCF, in a triple-zeta basis with diffuse functions (quadruple zeta for CCSD(T)), on ωB97X-D3(BJ) structures, with a shared spin–orbit shift and, unless the value is vertical, zero-point energy. A member may never have been made. Each ion has the lowest form that any start reached. Other isomers weren't searched for, and may lie lower. Thresholds of attachment aren't checked against measurements."], "members": [{"member": "e⁻ + HNO → NH + O⁻", "ωB97M-V": 3.62, "PBE0-D3(BJ)": 3.55, "r²SCAN-D4": 3.43, "B2GP-PLYP-D3(BJ)": 3.48, "CCSD(T)": 3.63}, {"member": "e⁻ + HNSi → NH + Si⁻", "ωB97M-V": 5.32, "PBE0-D3(BJ)": 4.81, "r²SCAN-D4": 4.79, "B2GP-PLYP-D3(BJ)": 5.21, "CCSD(T)": 5.09}], "agreement": {"margin": 0.05, "all methods": {"on_each_member's_sign": {"agree": 2, "disagree": 0}, "on_each_pair's_order": {"agree": 1, "disagree": 0}}, "PBE0-D3(BJ) against ωB97M-V": {"on_each_member's_sign": {"agree": 2, "disagree": 0}, "on_each_pair's_order": {"agree": 1, "disagree": 0}, "mean_difference": -0.29, "mean_absolute_difference_as_percent_of_the_mean_size": 6.5, "mean_absolute_difference_in_changes_between_members_as_percent_of_their_mean_size": 25.9}, "r²SCAN-D4 against ωB97M-V": {"on_each_member's_sign": {"agree": 2, "disagree": 0}, "on_each_pair's_order": {"agree": 1, "disagree": 0}, "mean_difference": -0.36, "mean_absolute_difference_as_percent_of_the_mean_size": 8.1, "mean_absolute_difference_in_changes_between_members_as_percent_of_their_mean_size": 20.0}, "B2GP-PLYP-D3(BJ) against ωB97M-V": {"on_each_member's_sign": {"agree": 2, "disagree": 0}, "on_each_pair's_order": {"agree": 1, "disagree": 0}, "mean_difference": -0.125, "mean_absolute_difference_as_percent_of_the_mean_size": 2.8, "mean_absolute_difference_in_changes_between_members_as_percent_of_their_mean_size": 1.8}, "CCSD(T) against ωB97M-V": {"on_each_member's_sign": {"agree": 2, "disagree": 0}, "on_each_pair's_order": {"agree": 1, "disagree": 0}, "mean_difference": -0.11, "mean_absolute_difference_as_percent_of_the_mean_size": 2.7, "mean_absolute_difference_in_changes_between_members_as_percent_of_their_mean_size": 14.1}}}]}